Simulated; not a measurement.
{"formula": "C4H4O4", "space_group": "Pc", "property": "electric field gradients and quadrupole couplings", "method": {"name": "r²SCAN+rVV10", "program": "dft", "known_error": "In our tests on 74 crystals, 83 quadrupole couplings of various elements lay typically 10% from the measured ones, and within 25% four times in five, though small ones can be far off."}, "notes": ["The gradients are for atoms at rest. Vzz is the tensor's principal value of largest size. A coupling is the size of eQVzz/h, for the isotope's tabulated quadrupole moment Q (Stone, IAEA, INDC(NDS)-0833, 2021). A site's number counts its element's sites in the structure's order.", "Our tests had no ²H. Where water or a CH₃, NH₃ or NH₄ group turns, a measured coupling is an average, and can be far smaller.", "The remaining notes are on the crystal's structure and ground state.", "In a crystal of molecules, the gap in r²SCAN+rVV10 was typically 35 to 45% narrower than by G₀W₀ in our tests."], "values": {"sites": {"C1": {"Vzz_1e21_V_per_m2": 3.66, "asymmetry": 0.67}, "C2": {"Vzz_1e21_V_per_m2": 3.36, "asymmetry": 0.6}, "C3": {"Vzz_1e21_V_per_m2": 3.38, "asymmetry": 0.59}, "C4": {"Vzz_1e21_V_per_m2": 3.52, "asymmetry": 0.63}, "H1": {"Vzz_1e21_V_per_m2": 2.2, "asymmetry": 0.15, "isotope": "2H", "quadrupole_coupling_size_MHz": 0.152, "highest_NQR_line_MHz": 0.12}, "H2": {"Vzz_1e21_V_per_m2": 2.69, "asymmetry": 0.06, "isotope": "2H", "quadrupole_coupling_size_MHz": 0.186, "highest_NQR_line_MHz": 0.142}, "H3": {"Vzz_1e21_V_per_m2": 2.67, "asymmetry": 0.05, "isotope": "2H", "quadrupole_coupling_size_MHz": 0.185, "highest_NQR_line_MHz": 0.141}, "H4": {"Vzz_1e21_V_per_m2": 1.83, "asymmetry": 0.22, "isotope": "2H", "quadrupole_coupling_size_MHz": 0.127, "highest_NQR_line_MHz": 0.102}, "O1": {"Vzz_1e21_V_per_m2": 12.1, "asymmetry": 0.05, "Vzz_axis": "at 47° to the line to its nearest atom, an H", "isotope": "17O", "quadrupole_coupling_size_MHz": 7.52, "highest_NQR_line_MHz": 2.25}, "O2": {"Vzz_1e21_V_per_m2": 11.8, "asymmetry": 0.09, "Vzz_axis": "at 50° to the line to its nearest atom, an H", "isotope": "17O", "quadrupole_coupling_size_MHz": 7.29, "highest_NQR_line_MHz": 2.18}, "O3": {"Vzz_1e21_V_per_m2": -12.6, "asymmetry": 0.42, "Vzz_axis": "at 86° to its shortest bond (to C)", "isotope": "17O", "quadrupole_coupling_size_MHz": 7.78, "highest_NQR_line_MHz": 2.26}, "O4": {"Vzz_1e21_V_per_m2": -14.4, "asymmetry": 0.24, "Vzz_axis": "at 86° to its shortest bond (to C)", "isotope": "17O", "quadrupole_coupling_size_MHz": 8.89, "highest_NQR_line_MHz": 2.64}}}, "structure": {"cell": {"a": 3.523, "b": 7.389, "c": 8.367, "beta": 99.68}, "sites": [["C", "2a", 0, 0.0276, 0], ["C", "2a", 0.0904, 0.3648, 0.0477], ["C", "2a", 0.1579, 0.1909, 0.0888], ["C", "2a", 0.8434, 0.4484, 0.906], ["H", "2a", 0.0116, 0.231, 0.5074], ["H", "2a", 0.2376, 0.4655, 0.1301], ["H", "2a", 0.3534, 0.1634, 0.201], ["H", "2a", 0.6974, 0.2139, 0.8119], ["O", "2a", 0.1319, 0.1222, 0.5711], ["O", "2a", 0.6625, 0.35, 0.7875], ["O", "2a", 0.7658, 0.0291, 0.8719], ["O", "2a", 0.8057, 0.3857, 0.3991]], "relaxed_in": "r²SCAN+rVV10", "starting_structure": "a measured one from the Crystallography Open Database"}, "ground_state": {"method": "r²SCAN+rVV10", "program": "dft", "energy_above_hull_meV_per_atom": 174, "magnetic_order": "none"}, "notes_on_the_results": {"notes": ["By Löwdin's projections, O1's p orbital along the axis of Vzz holds 1.36 electrons, and the two across it 1.72 each on average; O3's p orbital along the axis of Vzz holds 1.79 electrons, and the two across it 1.49 each on average; O4's p orbital along the axis of Vzz holds 1.82 electrons, and the two across it 1.48 each on average. These counts move charge from anions to cations, so they compare only between sites with like neighbours, and to about 0.03 electron. In our tests such counts followed large changes of a gradient, but not always those of about 10%.", "The remaining notes are on the crystal's structure and ground state.", "Its volume ends 7% smaller than in the measured structure from which it began. The calculation leaves out thermal and zero-point expansion."]}, "run_times": {"this_property": ["r²SCAN+rVV10 single point with electric field gradients (24 atoms, 180 k-points): 12 s on 16 vCPUs (Intel Xeon).", "r²SCAN+rVV10 single point (24 atoms, 180 k-points): 9 s on 16 vCPUs (AMD EPYC).", "Together these used 5.6 vCPU-minutes."]}}